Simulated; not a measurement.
{"material": "monolayer InSe on Cr(100)", "family": "contacts to monolayer semiconductors", "design": {"channel": "InSe", "contact": "Cr", "face": "(100)"}, "system": "monolayer InSe on Cr(100)", "channel": "InSe", "contact": "Cr", "contact_structure": "bcc", "contact_face": "(100)", "method": "One unstrained sheet on a slab of the contact, relaxed in r²SCAN+rVV10 by our DFT code, with 0.1 eV of Gaussian smearing, from a structure that the learned potential PET-MAD had chosen and relaxed. The free sheet's HSE06 band edges, with spin–orbit shifts from r²SCAN in VASP, are placed by the electrostatic potential at the sheet's innermost atoms. The values are the cells' weighted mean.", "check_against_measurements": {"summary": "Against published spectra of 18 monolayers on clean conductors (such as those of Bruix et al.), hole barriers were 0.20 eV off (root mean square, and 0.64 at worst), and the change from one channel to another 0.13 eV off, while three monolayer transistors' electron barriers (Xing et al. and Liu et al.) were 0.16 to 0.63 eV under the calculated ones. The change from one contact to another is much less sure: in those spectra it was 0.23 eV off, no better than predicting no change (0.20), and in devices, mostly of thicker flakes that were calculated as one sheet, it was 0.34 eV off against 0.42, a gain that rests on one laboratory's series, with only 5 of 14 large calculated changes measured at half their size or more. One more measured contact gave no result, as its relaxation didn't settle. A later comparison, with one spectrum each of MoSSe, WSSe, PtTe₂, phosphorene, arsenene and PbI₂ (such as that of Sakano et al.), was worse: their hole barriers were 0.38 eV off (0.73 for phosphorene), and a change of channel 0.41 eV, against 0.73 for predicting none. Beyond those, only the dichalcogenides of Mo and W, PtSe₂, InSe and GaSe were compared. The other properties, the metallic compounds and most of the other contacts weren't.", "properties": {"electron barrier": {"bar": "missed, with an error of 0.23 eV in a change of contact in spectra, against 0.20 for predicting no change, though it met the bar in devices and, over all the spectra, for a change of channel", "least_change_taken_as_resolved": "0.45 eV"}, "hole barrier": {"bar": "missed, with an error of 0.23 eV in a change of contact in spectra, against 0.20 for predicting no change, though it met the bar in devices and, over all the spectra, for a change of channel", "least_change_taken_as_resolved": "0.45 eV"}}, "failed": {"a barrier's change between two contacts, against spectra": "an error in a change of 0.23 eV, against a bar of 0.40 and 0.20 for predicting no change, though it beat that against devices"}}, "limits": "This is an ideal, clean and static contact to an undoped sheet, unlike a metal that is evaporated straight onto one. The free sheet's edges are moved rigidly, which leaves out the contact's screening of the gap and the mixing of their states. Barriers read from transistors can be far lower. Only Fe, Co and Ni have spin, and no charge density wave is looked for. The sheet can shift one thin slab's work function by up to about 0.3 eV.", "notes": ["a spacing that is marked as unreliable counted the atoms within 0.9 Å of the sheet's lowest, and the one beside it is of its whole lowest plane"], "caution": "Some of these results are doubtful; see the notes after them.", "definitions": "The electron barrier is the sheet's conduction edge less the Fermi level, and the hole barrier the Fermi level less its valence edge. The spacing is between the two facing planes of atoms. The work of separation parts the two without letting either relax.", "free_sheet": {"lattice_A": [4.007, 4.007], "ionisation_energy_eV": 6.473, "electron_affinity_eV": 4.061}, "values": {"electron_barrier_eV": 1.118, "hole_barrier_eV": 1.294, "work_function_of_slab_underside_eV": 4.156, "vacuum_level_change_on_adding_sheet_eV": 1.188, "rigid_work_of_separation_J_per_m2": 4.978, "spacing_between_outer_planes_A": 1.662}, "cells": [{"contact_thickness": "6 planes", "contact_strains": [0.0038, -0.0065], "area_A2": 111.25, "weight": 0.5, "values": {"electron_barrier_eV": 1.196, "hole_barrier_eV": 1.216, "work_function_of_slab_underside_eV": 4.141, "vacuum_level_change_on_adding_sheet_eV": 1.27, "rigid_work_of_separation_J_per_m2": 5.295, "spacing_between_outer_planes_A": 1.566}, "largest_force_eV_per_A": 0.034, "structure_from_learned_potential": {"cell_A": [[4.007, 0.0, 0.0], [0.0, 27.762, 0.0], [0.0, 0.0, 29.1]], "symbols": ["In", "In", "Se", "Se", "In", "In", "Se", "Se", "In", "In", "Se", "Se", "In", "In", "Se", "Se", "In", "In", "Se", "Se", "In", "In", "Se", "Se", "In", "In", "Se", "Se", "In", "In", "Se", "Se", "Cr", "Cr", "Cr", "Cr", "Cr", "Cr", "Cr", "Cr", "Cr", "Cr", "Cr", "Cr", "Cr", "Cr", "Cr", "Cr", "Cr", "Cr", "Cr", "Cr", "Cr", "Cr", "Cr", "Cr", "Cr", "Cr", "Cr", "Cr", "Cr", "Cr", "Cr", "Cr", "Cr", "Cr", "Cr", "Cr", "Cr", "Cr", "Cr", "Cr", "Cr", "Cr", "Cr", "Cr", "Cr", "Cr", "Cr", "Cr", "Cr", "Cr", "Cr", "Cr", "Cr", "Cr", "Cr", "Cr", "Cr", "Cr", "Cr", "Cr", "Cr", "Cr", "Cr", "Cr", "Cr", "Cr", "Cr", "Cr", "Cr", "Cr", "Cr", "Cr", "Cr", "Cr", "Cr", "Cr", "Cr", "Cr", "Cr", "Cr", "Cr", "Cr", "Cr", "Cr"], "positions_A": [[2.742, 4.145, 20.392], [2.785, 2.942, 17.837], [2.691, 6.649, 21.287], [2.108, 7.764, 15.428], [4.698, 7.907, 20.145], [4.118, 8.464, 17.376], [4.702, 10.041, 21.706], [4.723, 10.813, 16.089], [2.7, 11.242, 20.462], [2.669, 11.938, 17.697], [2.535, 13.59, 21.707], [4.032, 14.026, 15.286], [4.502, 14.687, 20.334], [5.449, 14.485, 17.657], [4.588, 17.17, 21.353], [4.094, 17.785, 15.418], [2.601, 18.209, 19.948], [2.177, 17.187, 17.35], [2.784, 20.619, 21.014], [2.83, 20.958, 16.002], [4.8, 21.922, 19.912], [4.814, 22.316, 17.13], [4.752, 23.94, 21.577], [4.67, 24.721, 16.002], [2.732, 25.293, 20.482], [3.192, 26.259, 17.818], [2.79, 27.391, 22.1], [1.97, 27.871, 15.295], [4.799, 28.596, 20.828], [4.792, 28.623, 17.956], [4.746, 31.035, 21.914], [6.054, 31.731, 15.408], [2.0, 2.062, 13.81], [-0.029, 0.055, 13.836], [2.029, 5.895, 13.83], [0.02, 3.963, 13.873], [1.864, 9.838, 13.94], [0.04, 7.856, 13.857], [2.021, 13.906, 13.822], [0.065, 11.898, 13.921], [2.034, 17.81, 13.863], [0.009, 15.922, 13.787], [2.099, 21.797, 13.828], [-0.09, 19.795, 13.927], [1.888, 25.778, 13.956], [0.02, 23.824, 13.836], [1.991, -0.018, 12.537], [-0.012, 25.762, 12.603], [2.013, 3.968, 12.476], [-0.003, 1.988, 12.567], [2.01, 7.933, 12.524], [0.01, 5.942, 12.573], [2.013, 11.892, 12.619], [0.0, 9.907, 12.608], [2.011, 15.88, 12.547], [0.013, 13.872, 12.519], [1.997, 19.837, 12.598], [0.001, 17.879, 12.509], [1.998, 23.789, 12.586], [-0.004, 21.816, 12.572], [2.004, 25.779, 11.065], [0.0, 23.796, 11.065], [2.004, 1.983, 11.065], [0.0, 0.0, 11.065], [2.004, 5.949, 11.065], [0.0, 3.966, 11.065], [2.004, 9.915, 11.065], [0.0, 7.932, 11.065], [2.004, 13.881, 11.065], [0.0, 11.898, 11.065], [2.004, 17.847, 11.065], [0.0, 15.864, 11.065], [2.004, 21.813, 11.065], [0.0, 19.83, 11.065], [2.004, 23.796, 9.726], [0.0, 21.813, 9.726], [2.004, 0.0, 9.726], [0.0, 25.779, 9.726], [2.004, 3.966, 9.726], [0.0, 1.983, 9.726], [2.004, 7.932, 9.726], [0.0, 5.949, 9.726], [2.004, 11.898, 9.726], [0.0, 9.915, 9.726], [2.004, 15.864, 9.726], [0.0, 13.881, 9.726], [2.004, 19.83, 9.726], [0.0, 17.847, 9.726], [2.004, 21.813, 8.166], [0.0, 19.83, 8.166], [2.004, 25.779, 8.166], [0.0, 23.796, 8.166], [2.004, 1.983, 8.166], [0.0, 0.0, 8.166], [2.004, 5.949, 8.166], [0.0, 3.966, 8.166], [2.004, 9.915, 8.166], [0.0, 7.932, 8.166], [2.004, 13.881, 8.166], [0.0, 11.898, 8.166], [2.004, 17.847, 8.166], [0.0, 15.864, 8.166], [2.004, 19.83, 7.0], [0.0, 17.847, 7.0], [2.004, 23.796, 7.0], [0.0, 21.813, 7.0], [2.004, 0.0, 7.0], [0.0, 25.779, 7.0], [2.004, 3.966, 7.0], [0.0, 1.983, 7.0], [2.004, 7.932, 7.0], [0.0, 5.949, 7.0], [2.004, 11.898, 7.0], [0.0, 9.915, 7.0], [2.004, 15.864, 7.0], [0.0, 13.881, 7.0]]}, "structure_after_dft": {"cell_A": [[4.007, 0.0, 0.0], [0.0, 27.762, 0.0], [0.0, 0.0, 29.1]], "symbols": ["In", "In", "Se", "Se", "In", "In", "Se", "Se", "In", "In", "Se", "Se", "In", "In", "Se", "Se", "In", "In", "Se", "Se", "In", "In", "Se", "Se", "In", "In", "Se", "Se", "In", "In", "Se", "Se", "Cr", "Cr", "Cr", "Cr", "Cr", "Cr", "Cr", "Cr", "Cr", "Cr", "Cr", "Cr", "Cr", "Cr", "Cr", "Cr", "Cr", "Cr", "Cr", "Cr", "Cr", "Cr", "Cr", "Cr", "Cr", "Cr", "Cr", "Cr", "Cr", "Cr", "Cr", "Cr", "Cr", "Cr", "Cr", "Cr", "Cr", "Cr", "Cr", "Cr", "Cr", "Cr", "Cr", "Cr", "Cr", "Cr", "Cr", "Cr", "Cr", "Cr", "Cr", "Cr", "Cr", "Cr", "Cr", "Cr", "Cr", "Cr", "Cr", "Cr", "Cr", "Cr", "Cr", "Cr", "Cr", "Cr", "Cr", "Cr", "Cr", "Cr", "Cr", "Cr", "Cr", "Cr", "Cr", "Cr", "Cr", "Cr", "Cr", "Cr", "Cr", "Cr", "Cr", "Cr"], "positions_A": [[2.135, 4.409, 20.645], [2.384, 3.41, 18.026], [2.079, 6.87, 21.542], [2.02, 7.622, 15.506], [4.09, 8.115, 20.276], [2.225, 8.928, 18.015], [4.058, 10.144, 22.058], [4.011, 10.245, 15.443], [2.053, 11.492, 20.971], [1.966, 11.816, 18.139], [2.045, 13.902, 22.202], [4.006, 13.889, 15.246], [4.047, 14.905, 20.798], [4.003, 14.006, 18.04], [4.055, 17.487, 21.342], [4.012, 17.438, 15.553], [2.055, 18.127, 19.683], [1.992, 16.261, 17.567], [2.072, 20.719, 20.062], [2.006, 20.078, 15.558], [4.078, 21.862, 18.761], [4.013, 22.326, 15.97], [4.117, 23.796, 20.67], [3.979, 25.456, 15.454], [2.092, 25.373, 20.081], [2.854, 26.788, 17.779], [2.176, 27.252, 21.977], [1.974, 28.061, 15.351], [4.187, 28.675, 20.918], [4.429, 29.098, 18.106], [4.144, 31.114, 22.062], [6.035, 31.763, 15.375], [1.998, 2.085, 13.806], [-0.012, -0.148, 13.892], [2.011, 5.92, 13.814], [0.005, 3.979, 13.841], [2.008, 9.698, 13.951], [0.008, 8.097, 13.977], [2.002, 13.859, 13.81], [-0.005, 11.921, 13.8], [2.003, 18.001, 13.944], [-0.004, 15.844, 13.794], [2.002, 21.79, 13.851], [-0.001, 19.59, 13.988], [1.995, 25.933, 13.927], [-0.01, 23.767, 13.783], [1.998, 0.007, 12.564], [-0.006, 25.799, 12.548], [2.008, 3.99, 12.515], [-0.002, 2.018, 12.552], [2.007, 7.931, 12.555], [0.002, 5.945, 12.557], [2.004, 11.907, 12.549], [0.002, 9.902, 12.581], [2.003, 15.859, 12.545], [-0.001, 13.887, 12.511], [2.003, 19.818, 12.576], [-0.0, 17.851, 12.549], [2.0, 23.787, 12.552], [-0.001, 21.797, 12.584], [2.004, 25.779, 11.081], [0.0, 23.796, 11.081], [2.004, 1.983, 11.081], [0.0, 0.0, 11.081], [2.004, 5.949, 11.081], [0.0, 3.966, 11.081], [2.004, 9.915, 11.081], [0.0, 7.932, 11.081], [2.004, 13.881, 11.081], [0.0, 11.898, 11.081], [2.004, 17.847, 11.081], [0.0, 15.864, 11.081], [2.004, 21.813, 11.081], [0.0, 19.83, 11.081], [2.004, 23.796, 9.752], [0.0, 21.813, 9.752], [2.004, 0.0, 9.752], [0.0, 25.779, 9.752], [2.004, 3.966, 9.752], [0.0, 1.983, 9.752], [2.004, 7.932, 9.752], [0.0, 5.949, 9.752], [2.004, 11.898, 9.752], [0.0, 9.915, 9.752], [2.004, 15.864, 9.752], [0.0, 13.881, 9.752], [2.004, 19.83, 9.752], [0.0, 17.847, 9.752], [2.004, 21.813, 8.243], [0.0, 19.83, 8.243], [2.004, 25.779, 8.243], [0.0, 23.796, 8.243], [2.004, 1.983, 8.243], [0.0, 0.0, 8.243], [2.004, 5.949, 8.243], [0.0, 3.966, 8.243], [2.004, 9.915, 8.243], [0.0, 7.932, 8.243], [2.004, 13.881, 8.243], [0.0, 11.898, 8.243], [2.004, 17.847, 8.243], [0.0, 15.864, 8.243], [2.004, 19.83, 7.013], [0.0, 17.847, 7.013], [2.004, 23.796, 7.013], [0.0, 21.813, 7.013], [2.004, 0.0, 7.013], [0.0, 25.779, 7.013], [2.004, 3.966, 7.013], [0.0, 1.983, 7.013], [2.004, 7.932, 7.013], [0.0, 5.949, 7.013], [2.004, 11.898, 7.013], [0.0, 9.915, 7.013], [2.004, 15.864, 7.013], [0.0, 13.881, 7.013]]}}, {"contact_thickness": "7 planes", "contact_strains": [0.0038, -0.0065], "area_A2": 111.25, "weight": 0.5, "values": {"electron_barrier_eV": 1.041, "hole_barrier_eV": 1.371, "work_function_of_slab_underside_eV": 4.17, "vacuum_level_change_on_adding_sheet_eV": 1.106, "rigid_work_of_separation_J_per_m2": 4.661, "spacing_between_outer_planes_A": 1.757}, "largest_force_eV_per_A": 0.013, "structure_from_learned_potential": {"cell_A": [[4.007, 0.0, 0.0], [0.0, 27.762, 0.0], [0.0, 0.0, 30.505]], "symbols": ["In", "In", "Se", "Se", "In", "In", "Se", "Se", "In", "In", "Se", "Se", "In", "In", "Se", "Se", "In", "In", "Se", "Se", "In", "In", "Se", "Se", "In", "In", "Se", "Se", "In", "In", "Se", "Se", "Cr", "Cr", "Cr", "Cr", "Cr", "Cr", "Cr", "Cr", "Cr", "Cr", "Cr", "Cr", "Cr", "Cr", "Cr", "Cr", "Cr", "Cr", "Cr", "Cr", "Cr", "Cr", "Cr", "Cr", "Cr", "Cr", "Cr", "Cr", "Cr", "Cr", "Cr", "Cr", "Cr", "Cr", "Cr", "Cr", "Cr", "Cr", "Cr", "Cr", "Cr", "Cr", "Cr", "Cr", "Cr", "Cr", "Cr", "Cr", "Cr", "Cr", "Cr", "Cr", "Cr", "Cr", "Cr", "Cr", "Cr", "Cr", "Cr", "Cr", "Cr", "Cr", "Cr", "Cr", "Cr", "Cr", "Cr", "Cr", "Cr", "Cr", "Cr", "Cr", "Cr", "Cr", "Cr", "Cr", "Cr", "Cr", "Cr", "Cr", "Cr", "Cr", "Cr", "Cr", "Cr", "Cr", "Cr", "Cr", "Cr", "Cr", "Cr", "Cr", "Cr", "Cr", "Cr", "Cr", "Cr", "Cr"], "positions_A": [[2.889, 4.182, 21.725], [2.962, 2.87, 19.223], [2.85, 6.674, 22.637], [2.098, 7.776, 16.83], [4.861, 7.945, 21.493], [4.094, 8.626, 18.784], [4.929, 10.07, 23.061], [4.958, 10.888, 17.495], [2.939, 11.361, 21.901], [2.723, 12.254, 19.175], [2.884, 13.537, 23.442], [4.023, 14.028, 16.69], [4.875, 14.74, 22.178], [5.076, 14.635, 19.317], [4.948, 17.201, 23.232], [3.984, 17.794, 16.83], [2.941, 18.07, 21.704], [3.04, 16.758, 19.203], [2.936, 20.599, 22.535], [2.977, 21.13, 17.383], [4.94, 21.879, 21.424], [4.967, 22.368, 18.648], [4.912, 23.942, 23.037], [4.748, 24.74, 17.446], [2.893, 25.269, 21.908], [3.218, 26.244, 19.239], [2.937, 27.4, 23.505], [1.986, 27.89, 16.692], [4.946, 28.612, 22.248], [4.953, 28.532, 19.392], [4.892, 31.075, 23.256], [6.072, 31.728, 16.866], [2.003, 2.094, 15.243], [-0.016, 0.064, 15.264], [2.045, 5.874, 15.267], [0.031, 3.953, 15.332], [1.909, 9.86, 15.376], [0.031, 7.844, 15.285], [2.011, 13.933, 15.262], [0.089, 11.89, 15.375], [1.982, 17.817, 15.314], [-0.002, 15.945, 15.223], [2.074, 21.799, 15.244], [-0.09, 19.822, 15.368], [1.897, 25.77, 15.396], [0.023, 23.82, 15.301], [1.996, -0.016, 13.937], [-0.012, 25.756, 14.029], [2.017, 3.972, 13.873], [0.002, 1.99, 13.974], [2.015, 7.93, 13.925], [0.012, 5.94, 13.996], [2.017, 11.892, 14.03], [0.006, 9.908, 14.03], [2.003, 15.88, 13.963], [0.009, 13.872, 13.926], [1.986, 19.839, 14.022], [-0.014, 17.882, 13.904], [1.996, 23.788, 14.007], [-0.008, 21.817, 13.967], [2.004, 25.779, 12.527], [0.0, 23.796, 12.527], [2.004, 1.983, 12.527], [0.0, 0.0, 12.527], [2.004, 5.949, 12.527], [0.0, 3.966, 12.527], [2.004, 9.915, 12.527], [0.0, 7.932, 12.527], [2.004, 13.881, 12.527], [0.0, 11.898, 12.527], [2.004, 17.847, 12.527], [0.0, 15.864, 12.527], [2.004, 21.813, 12.527], [0.0, 19.83, 12.527], [2.004, 23.796, 11.098], [0.0, 21.813, 11.098], [2.004, 0.0, 11.098], [0.0, 25.779, 11.098], [2.004, 3.966, 11.098], [0.0, 1.983, 11.098], [2.004, 7.932, 11.098], [0.0, 5.949, 11.098], [2.004, 11.898, 11.098], [0.0, 9.915, 11.098], [2.004, 15.864, 11.098], [0.0, 13.881, 11.098], [2.004, 19.83, 11.098], [0.0, 17.847, 11.098], [2.004, 21.813, 9.708], [0.0, 19.83, 9.708], [2.004, 25.779, 9.708], [0.0, 23.796, 9.708], [2.004, 1.983, 9.708], [0.0, 0.0, 9.708], [2.004, 5.949, 9.708], [0.0, 3.966, 9.708], [2.004, 9.915, 9.708], [0.0, 7.932, 9.708], [2.004, 13.881, 9.708], [0.0, 11.898, 9.708], [2.004, 17.847, 9.708], [0.0, 15.864, 9.708], [2.004, 19.83, 8.175], [0.0, 17.847, 8.175], [2.004, 23.796, 8.175], [0.0, 21.813, 8.175], [2.004, 0.0, 8.175], [0.0, 25.779, 8.175], [2.004, 3.966, 8.175], [0.0, 1.983, 8.175], [2.004, 7.932, 8.175], [0.0, 5.949, 8.175], [2.004, 11.898, 8.175], [0.0, 9.915, 8.175], [2.004, 15.864, 8.175], [0.0, 13.881, 8.175], [2.004, 17.847, 7.0], [0.0, 15.864, 7.0], [2.004, 21.813, 7.0], [0.0, 19.83, 7.0], [2.004, 25.779, 7.0], [0.0, 23.796, 7.0], [2.004, 1.983, 7.0], [0.0, 0.0, 7.0], [2.004, 5.949, 7.0], [0.0, 3.966, 7.0], [2.004, 9.915, 7.0], [0.0, 7.932, 7.0], [2.004, 13.881, 7.0], [0.0, 11.898, 7.0]]}, "structure_after_dft": {"cell_A": [[4.007, 0.0, 0.0], [0.0, 27.762, 0.0], [0.0, 0.0, 30.505]], "symbols": ["In", "In", "Se", "Se", "In", "In", "Se", "Se", "In", "In", "Se", "Se", "In", "In", "Se", "Se", "In", "In", "Se", "Se", "In", "In", "Se", "Se", "In", "In", "Se", "Se", "In", "In", "Se", "Se", "Cr", "Cr", "Cr", "Cr", "Cr", "Cr", "Cr", "Cr", "Cr", "Cr", "Cr", "Cr", "Cr", "Cr", "Cr", "Cr", "Cr", "Cr", "Cr", "Cr", "Cr", "Cr", "Cr", "Cr", "Cr", "Cr", "Cr", "Cr", "Cr", "Cr", "Cr", "Cr", "Cr", "Cr", "Cr", "Cr", "Cr", "Cr", "Cr", "Cr", "Cr", "Cr", "Cr", "Cr", "Cr", "Cr", "Cr", "Cr", "Cr", "Cr", "Cr", "Cr", "Cr", "Cr", "Cr", "Cr", "Cr", "Cr", "Cr", "Cr", "Cr", "Cr", "Cr", "Cr", "Cr", "Cr", "Cr", "Cr", "Cr", "Cr", "Cr", "Cr", "Cr", "Cr", "Cr", "Cr", "Cr", "Cr", "Cr", "Cr", "Cr", "Cr", "Cr", "Cr", "Cr", "Cr", "Cr", "Cr", "Cr", "Cr", "Cr", "Cr", "Cr", "Cr", "Cr", "Cr", "Cr", "Cr"], "positions_A": [[3.052, 4.156, 21.733], [3.009, 2.847, 19.24], [3.076, 6.662, 22.511], [2.162, 7.802, 16.778], [5.094, 7.898, 21.254], [3.201, 8.894, 19.176], [5.006, 10.003, 22.91], [4.766, 10.807, 17.559], [3.009, 11.276, 21.781], [2.591, 12.271, 19.093], [2.933, 13.443, 23.337], [4.001, 14.023, 16.697], [4.916, 14.657, 22.107], [5.164, 14.775, 19.262], [5.025, 17.1, 23.188], [4.069, 17.802, 16.792], [3.023, 18.08, 21.727], [3.138, 16.89, 19.198], [3.022, 20.548, 22.673], [2.907, 20.979, 17.539], [5.031, 21.816, 21.545], [4.892, 22.249, 18.771], [5.034, 23.91, 23.115], [4.799, 24.636, 17.558], [3.024, 25.192, 21.948], [3.178, 26.189, 19.279], [3.068, 27.344, 23.52], [2.05, 27.789, 16.63], [5.083, 28.533, 22.254], [5.029, 28.458, 19.378], [5.056, 31.009, 23.238], [6.132, 31.696, 16.848], [1.893, 2.05, 15.255], [0.041, 0.036, 15.241], [1.874, 5.867, 15.276], [0.074, 3.954, 15.29], [1.738, 9.881, 15.37], [0.079, 7.896, 15.244], [1.993, 13.866, 15.244], [0.233, 11.902, 15.353], [2.064, 17.833, 15.263], [0.013, 15.93, 15.212], [2.24, 21.772, 15.278], [-0.269, 19.875, 15.366], [1.822, 25.583, 15.377], [-0.028, 24.008, 15.33], [2.008, -0.018, 13.921], [-0.013, 25.765, 13.943], [2.017, 3.965, 13.88], [0.006, 1.983, 13.933], [2.019, 7.919, 13.922], [0.013, 5.939, 13.936], [2.011, 11.896, 13.958], [0.006, 9.903, 13.942], [2.009, 15.879, 13.922], [0.012, 13.877, 13.916], [1.995, 19.859, 13.952], [-0.006, 17.882, 13.898], [1.988, 23.8, 13.927], [-0.005, 21.835, 13.937], [2.004, 25.779, 12.512], [0.0, 23.796, 12.512], [2.004, 1.983, 12.512], [0.0, 0.0, 12.512], [2.004, 5.949, 12.512], [0.0, 3.966, 12.512], [2.004, 9.915, 12.512], [0.0, 7.932, 12.512], [2.004, 13.881, 12.512], [0.0, 11.898, 12.512], [2.004, 17.847, 12.512], [0.0, 15.864, 12.512], [2.004, 21.813, 12.512], [0.0, 19.83, 12.512], [2.004, 23.796, 11.101], [0.0, 21.813, 11.101], [2.004, 0.0, 11.101], [0.0, 25.779, 11.101], [2.004, 3.966, 11.101], [0.0, 1.983, 11.101], [2.004, 7.932, 11.101], [0.0, 5.949, 11.101], [2.004, 11.898, 11.101], [0.0, 9.915, 11.101], [2.004, 15.864, 11.101], [0.0, 13.881, 11.101], [2.004, 19.83, 11.101], [0.0, 17.847, 11.101], [2.004, 21.813, 9.716], [0.0, 19.83, 9.716], [2.004, 25.779, 9.716], [0.0, 23.796, 9.716], [2.004, 1.983, 9.716], [0.0, 0.0, 9.716], [2.004, 5.949, 9.716], [0.0, 3.966, 9.716], [2.004, 9.915, 9.716], [0.0, 7.932, 9.716], [2.004, 13.881, 9.716], [0.0, 11.898, 9.716], [2.004, 17.847, 9.716], [0.0, 15.864, 9.716], [2.004, 19.83, 8.242], [0.0, 17.847, 8.242], [2.004, 23.796, 8.242], [0.0, 21.813, 8.242], [2.004, 0.0, 8.242], [0.0, 25.779, 8.242], [2.004, 3.966, 8.242], [0.0, 1.983, 8.242], [2.004, 7.932, 8.242], [0.0, 5.949, 8.242], [2.004, 11.898, 8.242], [0.0, 9.915, 8.242], [2.004, 15.864, 8.242], [0.0, 13.881, 8.242], [2.004, 17.847, 6.999], [0.0, 15.864, 6.999], [2.004, 21.813, 6.999], [0.0, 19.83, 6.999], [2.004, 25.779, 6.999], [0.0, 23.796, 6.999], [2.004, 1.983, 6.999], [0.0, 0.0, 6.999], [2.004, 5.949, 6.999], [0.0, 3.966, 6.999], [2.004, 9.915, 6.999], [0.0, 7.932, 6.999], [2.004, 13.881, 6.999], [0.0, 11.898, 6.999]]}}], "notes_on_the_results": {"notes": ["in the second cell, the atoms of the sheet's lowest plane differ in height by 0.9 Å, so the barriers are means over unlike places", "a bond in the sheet has changed by over 10%, so the barriers only say where the free sheet's edges would lie"]}, "run_times": ["starting structure from the learned potential PET-MAD, 2 runs (116 to 130 atoms): 95 to 172 s each on 16 vCPUs (Intel Xeon).", "r²SCAN+rVV10 relaxation in our DFT code, 4 runs (116 to 130 atoms): 3,630 to 5,660 s each on 60 vCPUs (AMD EPYC).", "r²SCAN+rVV10 single point in our DFT code, 2 runs (116 to 130 atoms): 387 to 407 s each on 60 vCPUs (AMD EPYC).", "r²SCAN+rVV10 single points on the whole and its two parts in our DFT code, 2 runs (116 to 130 atoms): 411 to 989 s each on 60 vCPUs (AMD EPYC)."]}